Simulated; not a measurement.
{"material": "amorphous SiO₂/largely crystalline HfO₂ with an oxide layer of Ho, at 3.6×10¹⁴ cations/cm²", "family": "thinner and thicker dipole layers between amorphous silica and largely crystalline hafnia", "design": {"dopant": "Ho", "codopant": null, "share": 50, "cations": 4}, "added_cations_1e14_per_cm2": {"Ho": 3.63}, "method": "Learned potentials made this structure. NEP89 quenched the two films, and PET-MAD relaxed them, and then, with every mass set to 25 u, melted the middle of the stack at 5000 K, held it at 3200 K for 4.5 ps, cooled it to 1400 K in 9 ps and then to 100 K, and relaxed it. r²SCAN in our DFT code at 500 eV (PAW, Γ point, dipole correction) then relaxed it for up to 12 steps, towards 0.12 eV/Å. Atoms tagged 0 stayed where the potentials put them, and those tagged 2 moved as one body. The undoped stacks' and crystalline oxides' values were calculated beforehand in our DFT code, with the same PAW files. A threshold shift is the vacuum step of a blank, which is the same stack with a layer of HfO₂, less this stack's. The learned potential is poor for open 4f shells, so it melted Y in place of Ho, and only the DFT relaxation tells the two apart. There Ho is trivalent, with its 4f electrons held in the core, so their levels are left out of the gap. The blank's layer has as many cations as this one. What HSE06 adds to the blank is taken from a blank with eight. No cell was tested for whether bonds still join the silica to the hafnia.", "check_against_measurements": "At this dose the method failed its check. With La, Al and Y, mean shifts from the blank were 0.165 V off, where predicting no shift gives 0.166, though the three came out in the measured order. From the stack with no layer, which wasn't the check's zero, they were 0.05 V off. The measured values were interpolated or scaled from other doses, and the other elements and quantities are unchecked at this one. No measured shift was compared for Ho.", "limits": "There is no silicon channel, gate metal or fixed charge, and the layer was put at the interface by hand. The potentials have no explicit long-range electrostatics. PET-MAD's energies favour large dipoles more than r²SCAN's do, so it probably exaggerates differences between layers. The slab's free faces can set its gap. The melt's height is fixed by an assumed volume for each oxide, which the added thickness mostly repeats.", "note": "This is one small glass. Its step scatters from glass to glass by 0.6 to 1.2 V, depending on the layer, so only the mean of many is a prediction. A state's shares are as our DFT code divides it among the atoms, and another division would give other shares.", "caution": "Some of these results are doubtful; see the notes after them.", "zero_of_the_shifts": "The blank only adds HfO₂ to HfO₂, which should shift nothing, yet its vacuum step lies 0.21 ± 0.05 V from that of the stack with no layer, for an unknown cause. So the zero of these shifts is unsure by about that much, and those from the blank were mostly more negative than the measured ones. This layer's mean shift is negative from the blank and positive from the stack with no layer, so the calculation doesn't show which way it moves a threshold.", "threshold_shift_of_all_cells_V": {"mean": -0.063, "standard_error": 0.062, "cells": 128, "mean_from_the_stack_with_no_layer": 0.15}, "r2SCAN": {"vacuum_step_hafnia_less_silica_eV": -1.904, "slab_gap_eV": 3.364, "highest_filled_state_shares": {"O": 0.94, "Si": 0.06, "Hf": 0.0, "Ho": 0.0}, "lowest_empty_state_shares": {"O": 0.45, "Si": 0.0, "Hf": 0.51, "Ho": 0.04}, "threshold_shift_V": 0.457, "largest_force_left_eV_per_angstrom": 0.116, "dopants": {"Ho": {"effective_coordination_number": 4.7, "oxygen_bond_angstrom": 2.232, "share_of_its_oxygens_on_Si": 0.5, "share_of_its_oxygens_on_Hf": 0.5}}, "Si_O_Si_bridges": 42, "oxygens_on_one_Si": 11, "O_O_bonds": 0}, "structure_from_the_learned_potentials": {"cell_angstrom": [10.5, 10.5, 28.0], "elements": "O Si O O O O Si O O O Si O O Si O O Si Si Si O O Si O O O Si Si O Si O O O Si O O Si Si O O Si O Si O Si O O O O Si Si O O Si O O Si O O Si O O O O O O O Si O O O Si O O O Hf O O O O O Hf O O Hf O O Hf O O O Hf O O O Hf O O O Hf O Hf O O O O O O O O O O O Hf O O Hf Hf Hf O O Hf O O Hf Hf Hf Hf Hf Hf Hf O O O Hf Hf Hf O O O O O O Hf O O Ho O Ho O O O Ho Ho O", "tags": "0100100010110011011101001011001101001001100010000001001000010111011011111122122211121122122121122121112221121222221121222221212221111111211112121111111111", "positions_angstrom": [[7.891, 5.193, 6.428], [9.314, 1.744, 10.401], [6.822, 0.282, 8.158], [1.609, 0.13, 8.109], [1.74, 1.54, 10.416], [0.536, 1.276, 5.987], [8.693, 3.921, 7.092], [8.406, 7.182, 8.13], [4.362, 8.732, 12.097], [0.491, 7.145, 8.022], [9.107, 4.653, 10.214], [7.777, 1.908, 9.959], [2.058, 3.404, 5.478], [9.74, 7.282, 9.068], [9.998, 6.006, 10.074], [7.206, 9.143, 10.031], [4.563, 2.6, 8.367], [4.408, 7.114, 11.895], [1.814, 3.562, 13.638], [7.968, 5.12, 11.234], [5.439, 8.671, 7.862], [8.59, 9.35, 10.878], [3.94, 5.146, 5.34], [1.858, 6.798, 5.749], [3.894, 6.856, 10.321], [4.308, 0.776, 6.038], [6.787, 5.158, 12.353], [3.498, 6.472, 13.048], [6.03, 9.64, 9.012], [7.02, 7.79, 5.955], [6.158, 0.149, 12.387], [3.773, 0.95, 11.952], [7.302, 1.797, 8.424], [9.725, 8.625, 9.959], [4.41, 7.724, 5.594], [0.564, 7.515, 6.426], [4.044, 2.51, 15.547], [9.622, 7.086, 5.798], [4.414, 2.258, 5.29], [3.057, 2.154, 11.138], [9.219, 0.359, 11.255], [1.221, 1.483, 8.911], [6.127, 2.892, 8.465], [3.434, 6.524, 6.076], [6.032, 3.748, 12.275], [3.928, 3.719, 7.412], [5.436, 10.142, 5.681], [4.317, 1.161, 7.63], [8.194, 6.815, 6.549], [3.628, 3.622, 5.824], [8.135, 2.38, 7.14], [5.573, 2.692, 14.992], [0.884, 2.815, 6.408], [3.536, 6.479, 7.686], [10.111, 1.41, 9.051], [1.424, 10.497, 6.487], [8.848, 4.271, 8.653], [2.868, 0.084, 5.75], [5.616, 8.594, 6.245], [9.732, 3.248, 10.932], [0.703, 9.109, 6.168], [7.463, 5.285, 13.868], [2.542, 3.275, 12.199], [4.868, 10.17, 9.988], [10.112, 3.799, 6.319], [3.933, 2.692, 9.875], [4.554, 6.371, 8.931], [1.507, 2.741, 7.924], [5.942, 5.77, 8.823], [8.396, 8.685, 12.321], [4.82, 10.21, 11.635], [5.895, 6.489, 12.048], [9.805, 7.657, 14.495], [6.543, 8.21, 18.289], [10.094, 0.574, 21.181], [8.346, 9.957, 20.894], [10.108, 0.814, 19.151], [6.594, 9.635, 22.706], [8.345, 7.234, 20.702], [8.341, 1.984, 20.695], [9.841, 1.802, 15.198], [8.516, 0.907, 13.976], [1.119, 4.987, 13.98], [4.843, 8.488, 22.283], [10.044, 6.136, 19.034], [1.352, 9.22, 17.356], [1.342, 8.49, 22.287], [1.342, 4.711, 20.897], [1.28, 6.52, 16.384], [4.843, 9.958, 20.891], [8.342, 3.235, 22.281], [6.658, 3.151, 18.081], [8.344, 4.709, 20.894], [4.221, 3.036, 17.08], [8.224, 6.896, 18.421], [3.094, 1.943, 22.65], [3.098, 7.194, 22.659], [3.107, 3.644, 14.74], [6.593, 5.823, 21.185], [3.023, 1.039, 18.741], [0.899, 8.33, 15.544], [0.646, 1.506, 16.847], [4.841, 4.71, 20.895], [6.59, 7.195, 22.654], [6.592, 1.943, 22.648], [8.255, 5.914, 16.69], [1.784, 4.089, 17.843], [4.839, 7.235, 20.699], [3.17, 6.074, 19.076], [4.841, 1.984, 20.694], [10.089, 1.942, 22.653], [1.342, 9.959, 20.894], [3.092, 0.574, 21.179], [1.34, 7.237, 20.704], [7.09, 9.234, 15.421], [10.156, 10.236, 17.534], [8.344, 8.487, 22.285], [8.557, 9.347, 14.151], [3.092, 9.636, 22.707], [1.339, 1.986, 20.697], [4.842, 3.235, 22.28], [10.095, 9.634, 22.71], [10.09, 7.192, 22.663], [1.369, 5.896, 18.292], [10.092, 5.825, 21.188], [1.143, 2.408, 18.572], [1.341, 3.237, 22.283], [6.595, 0.572, 21.179], [3.092, 5.825, 21.187], [6.924, 9.853, 17.283], [2.736, 8.728, 15.16], [3.989, 8.482, 17.661], [10.198, 10.042, 15.382], [8.307, 2.224, 18.644], [4.902, 6.908, 18.362], [4.973, 1.847, 18.498], [6.592, 4.383, 22.708], [6.711, 0.724, 19.072], [8.441, 0.897, 17.03], [8.903, 8.739, 17.713], [6.597, 5.831, 19.039], [10.092, 4.382, 22.71], [3.23, 10.027, 16.774], [3.091, 4.383, 22.71], [8.779, 3.409, 15.51], [6.665, 1.995, 13.231], [9.883, 3.344, 18.678], [3.174, 5.979, 15.018], [4.887, 5.911, 16.546], [3.319, 1.092, 15.446], [5.156, 0.346, 17.136], [6.588, 4.443, 16.254], [9.435, 5.472, 14.771], [0.747, 2.402, 13.978]]}, "structure_after_r2SCAN": {"cell_angstrom": [10.5, 10.5, 28.0], "elements": "O Si O O O O Si O O O Si O O Si O O Si Si Si O O Si O O O Si Si O Si O O O Si O O Si Si O O Si O Si O Si O O O O Si Si O O Si O O Si O O Si O O O O O O O Si O O O Si O O O Hf O O O O O Hf O O Hf O O Hf O O O Hf O O O Hf O O O Hf O Hf O O O O O O O O O O O Hf O O Hf Hf Hf O O Hf O O Hf Hf Hf Hf Hf Hf Hf O O O Hf Hf Hf O O O O O O Hf O O Ho O Ho O O O Ho Ho O", "tags": "0100100010110011011101001011001101001001100010000001001000010111011011111122122211121122122121122121112221121222221121222221212221111111211112121111111111", "positions_angstrom": [[7.891, 5.193, 6.428], [9.318, 1.747, 10.386], [6.822, 0.282, 8.158], [1.609, 0.13, 8.109], [1.73, 1.504, 10.417], [0.536, 1.276, 5.987], [8.693, 3.921, 7.092], [8.406, 7.182, 8.13], [4.334, 8.664, 12.083], [0.491, 7.145, 8.022], [9.109, 4.65, 10.203], [7.777, 1.919, 9.962], [2.058, 3.404, 5.478], [9.74, 7.282, 9.068], [9.982, 6.02, 10.094], [7.212, 9.135, 10.007], [4.563, 2.6, 8.367], [4.395, 7.047, 11.87], [1.805, 3.477, 13.544], [7.958, 5.079, 11.22], [5.439, 8.671, 7.862], [8.605, 9.35, 10.817], [3.94, 5.146, 5.34], [1.858, 6.798, 5.749], [3.903, 6.806, 10.3], [4.308, 0.776, 6.038], [6.736, 5.056, 12.29], [3.467, 6.357, 12.974], [6.03, 9.64, 9.012], [7.02, 7.79, 5.955], [6.13, 0.076, 12.359], [3.746, 0.892, 11.941], [7.302, 1.797, 8.424], [9.756, 8.658, 9.902], [4.41, 7.724, 5.594], [0.564, 7.515, 6.426], [4.061, 2.387, 15.394], [9.622, 7.086, 5.798], [4.414, 2.258, 5.29], [3.065, 2.106, 11.112], [9.218, 0.352, 11.225], [1.221, 1.483, 8.911], [6.127, 2.892, 8.465], [3.434, 6.524, 6.076], [5.978, 3.658, 12.142], [3.928, 3.719, 7.412], [5.436, 10.142, 5.681], [4.317, 1.161, 7.63], [8.194, 6.815, 6.549], [3.628, 3.622, 5.824], [8.135, 2.38, 7.14], [5.587, 2.596, 14.842], [0.884, 2.815, 6.408], [3.536, 6.479, 7.686], [10.106, 1.423, 9.034], [1.424, 10.497, 6.487], [8.848, 4.271, 8.653], [2.868, 0.084, 5.75], [5.616, 8.594, 6.245], [9.745, 3.248, 10.925], [0.703, 9.109, 6.168], [7.42, 5.08, 13.811], [2.566, 3.267, 12.124], [4.851, 10.131, 9.983], [10.112, 3.799, 6.319], [3.933, 2.656, 9.863], [4.568, 6.348, 8.908], [1.507, 2.741, 7.924], [5.959, 5.761, 8.795], [8.427, 8.61, 12.22], [4.782, 10.145, 11.624], [5.885, 6.424, 12.058], [9.794, 7.499, 14.361], [6.602, 8.024, 18.162], [10.155, 0.359, 20.96], [8.407, 9.743, 20.674], [10.18, 0.606, 18.938], [6.655, 9.421, 22.485], [8.406, 7.019, 20.482], [8.402, 1.77, 20.474], [9.86, 1.663, 15.033], [8.478, 0.78, 13.88], [1.103, 4.885, 13.91], [4.904, 8.273, 22.063], [10.095, 5.935, 18.827], [1.426, 9.084, 17.079], [1.403, 8.275, 22.066], [1.403, 4.496, 20.676], [1.387, 6.441, 16.223], [4.904, 9.744, 20.671], [8.404, 3.02, 22.06], [6.709, 2.936, 17.843], [8.405, 4.494, 20.674], [4.2, 2.854, 16.946], [8.287, 6.72, 18.235], [3.155, 1.728, 22.43], [3.159, 6.979, 22.438], [3.096, 3.534, 14.649], [6.654, 5.608, 20.965], [3.081, 0.836, 18.557], [0.97, 8.193, 15.273], [0.678, 1.353, 16.648], [4.902, 4.496, 20.675], [6.651, 6.98, 22.433], [6.653, 1.728, 22.428], [8.315, 5.771, 16.491], [1.767, 3.959, 17.631], [4.9, 7.02, 20.478], [3.248, 5.868, 18.864], [4.902, 1.77, 20.474], [10.15, 1.727, 22.433], [1.404, 9.745, 20.673], [3.154, 0.359, 20.959], [1.401, 7.022, 20.484], [7.091, 9.004, 15.296], [10.21, 10.053, 17.314], [8.406, 8.272, 22.064], [8.559, 9.212, 14.051], [3.153, 9.421, 22.486], [1.4, 1.772, 20.476], [4.903, 3.02, 22.06], [10.156, 9.419, 22.489], [10.151, 6.977, 22.442], [1.429, 5.769, 18.104], [10.154, 5.61, 20.968], [1.209, 2.238, 18.356], [1.402, 3.023, 22.062], [6.656, 0.357, 20.958], [3.153, 5.611, 20.967], [6.965, 9.655, 17.136], [2.813, 8.575, 14.91], [4.084, 8.271, 17.374], [10.248, 9.894, 15.162], [8.363, 2.03, 18.427], [4.968, 6.714, 18.154], [5.027, 1.653, 18.291], [6.653, 4.169, 22.488], [6.783, 0.527, 18.868], [8.496, 0.698, 16.822], [8.968, 8.557, 17.548], [6.662, 5.617, 18.808], [10.153, 4.168, 22.49], [3.315, 9.838, 16.509], [3.152, 4.169, 22.49], [8.82, 3.27, 15.378], [6.693, 1.926, 13.103], [9.94, 3.133, 18.54], [3.224, 5.843, 14.938], [4.961, 5.715, 16.354], [3.38, 0.949, 15.243], [5.218, 0.168, 16.936], [6.663, 4.302, 16.069], [9.436, 5.338, 14.612], [0.757, 2.285, 13.812]]}, "notes_on_the_results": {"known_limit": "Where our DFT code holds a lanthanide's 4f shell in the core, it uses pslibrary's PAW files with an added f projector. That projector was set by agreement with VASP, so a repeat in VASP isn't wholly independent. "}, "run_times": ["melt and quench of 2 cells with the learned potential PET-MAD, 64 runs (154 atoms): 1,901 to 5,498 s each on 4 vCPUs (AMD EPYC, Intel Xeon).", "r²SCAN relaxation in our DFT code, 128 runs (154 atoms): 103 to 530 s each on 16 vCPUs (AMD EPYC, Intel Xeon).", "HSE06 single point in our DFT code, 4 runs (154 atoms): 610 to 1,066 s each on 16 vCPUs (AMD EPYC, Intel Xeon)."]}